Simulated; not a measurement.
{"material": "amorphous In₇₅Hf₂₅ oxide", "nominal_atomic_percent": {"Hf": 9.52, "In": 28.57, "O": 61.9}, "how_its_cells_were_made": "The learned potential PET-MAD-S 1.6 cooled 6 melts of about 98 atoms (starting temperature 3900 to 4400 K) at 85 to 290 K/ps, with its pressure corrected to DFT's, to 45% of their starting temperature, and then to 300 K in a few ps. VASP, in r²SCAN+rVV10 without spin, then relaxed each glass's atoms and volume at 0 K. Springs kept the hot anions from pairing. So fast a quench leaves more disorder than a real glass has, and the composition may really crystallise or unmix.", "cell": "Number 6 of 6. One cell's values scatter about the glass's.", "atoms_in_the_cell": {"Hf": 9, "In": 28, "O": 60}, "structure": {"method": "A learned potential's quench, last relaxed in r²SCAN+rVV10 by our DFT code.", "cubic_cell_side_angstrom": 10.89, "positions_angstrom": {"Hf": [[6.0, 2.49, 4.8], [5.24, 7.43, 9.27], [9.01, 1.52, 10.17], [5.39, 8.1, 1.75], [10.58, 7.35, 5.26], [3.91, 1.03, 6.71], [1.08, 1.91, 7.94], [8.99, 9.41, 0.93], [8.25, 7.12, 8.29]], "In": [[3.11, 5.62, 0.19], [6.14, 1.15, 1.76], [7.47, 3.8, 7.76], [0.04, 3.93, 0.39], [2.69, 2.4, 2.86], [2.11, 8.86, 7.33], [6.28, 9.49, 6.86], [8.57, 4.82, 4.99], [3.53, 2.15, 10.46], [2.59, 5.61, 4.27], [7.41, 10.09, 3.95], [9.46, 1.65, 3.05], [0.27, 3.25, 5.29], [1.48, 8.17, 2.57], [6.1, 10.6, 9.78], [3.91, 4.54, 7.42], [8.29, 6.21, 2.09], [2.78, 9.17, 10.36], [1.2, 0.12, 4.65], [5.33, 4.71, 2.45], [0.04, 7.06, 10.6], [8.98, 1.06, 6.55], [5.9, 6.59, 5.24], [0.81, 0.92, 0.75], [10.17, 9.61, 8.63], [6.3, 4.39, 10.39], [4.25, 9.9, 4.13], [0.61, 5.51, 7.84]], "O": [[10.26, 2.73, 7.16], [0.65, 1.22, 2.77], [3.33, 5.21, 2.37], [1.86, 3.92, 7.51], [1.93, 2.82, 0.91], [7.96, 10.29, 5.9], [10.27, 1.14, 4.98], [5.91, 8.75, 4.88], [7.7, 0.23, 0.29], [3.61, 8.36, 2.85], [9.0, 10.39, 2.68], [1.04, 8.5, 9.21], [1.94, 1.57, 6.07], [5.55, 3.78, 8.48], [1.97, 3.66, 4.28], [4.51, 2.87, 6.1], [1.31, 7.12, 6.59], [8.78, 0.39, 8.5], [2.61, 0.2, 0.09], [5.81, 10.1, 2.51], [8.0, 3.15, 9.64], [8.86, 6.76, 4.1], [4.99, 9.08, 10.81], [9.66, 3.6, 3.8], [3.13, 10.06, 5.98], [10.56, 5.3, 5.86], [1.24, 5.24, 10.15], [9.84, 5.99, 8.9], [9.17, 8.28, 9.94], [4.01, 5.83, 5.72], [5.41, 0.22, 7.87], [6.09, 7.34, 7.21], [6.91, 8.89, 8.84], [9.54, 8.13, 6.96], [3.84, 6.01, 8.96], [2.14, 7.52, 0.62], [7.33, 1.49, 3.44], [7.12, 4.56, 1.44], [2.94, 0.41, 3.43], [5.03, 6.64, 0.4], [7.59, 2.59, 6.09], [9.98, 5.65, 1.03], [5.32, 0.6, 5.19], [7.51, 8.1, 1.44], [0.62, 9.04, 4.44], [6.93, 6.16, 9.48], [10.63, 8.43, 1.45], [0.14, 2.19, 9.77], [6.44, 4.51, 4.5], [3.07, 1.71, 8.5], [4.89, 2.6, 2.93], [0.71, 10.76, 7.65], [10.25, 10.68, 10.7], [5.4, 1.4, 10.79], [4.41, 3.93, 0.26], [0.91, 6.57, 3.73], [5.99, 6.66, 3.09], [9.67, 2.34, 1.05], [7.9, 5.56, 6.82], [3.79, 8.77, 8.55]]}}, "density": {"method": "The volume that VASP's r²SCAN+rVV10 gave after the learned potential's quench.", "known_error": "It was 4% from the measured density (root mean square) in 45 oxide glasses and dense films.", "g_per_cm3": 7.43}, "thermal_conductivity": {"method": "Calculated by the harmonic theory of Allen and Feldman, in r²SCAN+rVV10 without spin, by our plane-wave PAW DFT code. That relaxed the cell's atoms again at its volume, to 0.003 eV/Å, and found its force constants by perturbation theory, at 500 eV and Γ. They were interpolated to 4×4×4 wavevectors, with the long-ranged forces of the Born charges. A mode's diffusivity sums its couplings to the others by the heat flux, and we gave that sum's delta function a Gaussian's standard deviation of 1 meV, which is four spacings of the lower half of the modes. The modes have Bose–Einstein statistics, and the structure is frozen at every temperature. Anharmonicity, the long free paths of sound waves, any electrons' heat and a film's interfaces are left out.", "known_error": "It usually reads low, and it failed its check on films. For about 55 bulk oxide glasses at room temperature, it gave a median 0.8 of the measured value, and 0.65 to 1.1 for eight in ten. About a quarter of those were measured as diffusivities, which we multiplied by our own heat capacities. For 19 oxide and nitride films the median was 0.8 too, but that range was 0.5 to 1.6, and it predicted the changes between one laboratory's films no better than assuming none. In–Zn and In–Ga–Zn oxides read 0.45 to 0.75, and no oxide of Hf or Zr could be checked. Other temperatures are nearly unchecked, and the cold values can be much lower still, as Si₃N₄'s was at 100 K.", "at_300_k_w_per_m_k": 0.761, "along_x_y_and_z_at_300_k_w_per_m_k": [0.754, 0.761, 0.768], "by_temperature_w_per_m_k": {"100 K": 0.415, "150 K": 0.55, "200 K": 0.646, "250 K": 0.714, "300 K": 0.761, "400 K": 0.818, "500 K": 0.85, "600 K": 0.868}}, "dielectric_response": {"method": "Perturbation theory in r²SCAN+rVV10 by our DFT code, on a shifted 2×2×2 mesh, with the ions' part from the harmonic modes at Γ. One soft mode can dominate that part in a cell.", "known_error": "These weren't themselves checked against measurements. In 356 oxide cells both constants were a median 2% above those of a method in VASP, whose static constant erred by about 25% against measured oxides. That one was 1.6 to 1.8 times too high for five of nine films with much La or Zr, and only 0.4 to 0.6 of the four highest measured constants, those of Nb₂O₅, SrTa₂O₆, LaLuO₃ and a bismuth borate.", "electronic_dielectric_constant": 4.37, "static_dielectric_constant": 17.8, "mean_born_charges_e": {"Hf": 5.05, "In": 3.28, "O": -2.29}}, "notes_on_the_results": {"remarks": ["1 of the 6 melts showed Bragg peaks at first, and ended amorphous only when cooled again, faster."]}, "run_times": ["r²SCAN+rVV10 relaxation, perturbation theory with a field and Allen–Feldman sums in our DFT code (97 atoms): 713 s on 16 vCPUs (AMD EPYC)."]}